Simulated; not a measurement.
{"formula": "Y6IrSn2", "space_group": "P-62m", "property": "Mössbauer parameters", "of": {"nucleus": "119Sn"}, "method": {"name": "r²SCAN", "program": "dft", "known_error": "In our tests its isomer shifts missed 27 measured ones by 0.12 mm/s on average, and its splittings were typically a quarter off, and too large for tin(II)."}, "notes": ["The parameters are for atoms at rest. Velocities are for the γ ray of 23.87 keV. The splitting has the sign of eQVzz, for the excited level's tabulated quadrupole moment Q of −132 mb (Stone, IAEA, INDC(NDS)-0833, 2021).", "The hyperfine field rests on the calculated magnetic order, leaves out its orbital and dipolar parts, and isn't given as a value. At Sb in Pd₂MnSb it was 15% too large (Phys. Rev. C 13, OSTI 7362589).", "The isomer shift is against CaSnO₃ or SnO₂, from the density at the nucleus by a straight line that is fitted to the measured shifts of 27 sites. How well it ranks similar crystals hasn't been tested.", "Spin–orbit coupling is left out, which can move the gradients at and beside Ir and Sn. In our tests it moved some heavy elements' by next to nothing, and Bi's in Bi₂Se₃ by over half.", "The gradients are those of the magnetic state, whose order, uneven filling of the orbitals or slight distortion can give a site a gradient or an asymmetry that the structure's symmetry forbids.", "The remaining notes are on the crystal's structure and ground state.", "r²SCAN can give a metal moments that are too large, or that the real one lacks, and can choose the wrong order."], "values": {"sites": {"Sn": {"isomer_shift_mm_per_s": 1.75, "quadrupole_splitting_mm_per_s": -0.16, "Vzz_1e21_V_per_m2": 1.96, "asymmetry": 0, "Vzz_axis": "along c", "contact_hyperfine_field_T": null}}}, "structure": {"cell": {"a": 8.199, "c": 4.279}, "sites": [["Y", "3f", 0.3995, 0, 0], ["Y", "3g", 0.7585, 0, 0.5], ["Ir", "1a", 0, 0, 0], ["Sn", "2d", "1/3", "2/3", 0.5]], "relaxed_in": "r²SCAN", "starting_structure": "a calculated one from the Alexandria database"}, "ground_state": {"method": "r²SCAN", "program": "dft", "energy_above_hull_meV_per_atom": 46, "magnetic_order": "ferromagnetic", "kind_of_order_is_decided_in_this_method": false}, "notes_on_the_results": {"notes": ["At Sn the calculation gives a contact hyperfine field of −2.2 T, counted as positive along the crystal's net spin moment.", "By Löwdin's projections, Sn's valence shell holds 1.36 s and 3.40 p electrons, of which the p orbital along the axis of Vzz holds 1.12 electrons, and the two across it 1.14 each on average. These counts move charge from anions to cations, so they compare only between sites with like neighbours, and to about 0.03 electron. In our tests an imbalance of under 0.2 electron followed the gradient poorly. In a few test crystals an s electron was worth about +3.6 mm/s of shift, and a p electron −0.4."]}, "run_times": {"this_property": ["r²SCAN single point with electric field gradients, 2 runs (9 atoms, spin-polarised): 64 s (960 k-points) and 1.9 min (1,900 k-points) on 16 vCPUs (AMD EPYC).", "r²SCAN single point (9 atoms, 432 k-points, spin-polarised): 2.7 min on 4 vCPUs (AMD EPYC).", "Together these used 58 vCPU-minutes."]}}